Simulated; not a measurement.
{"formula": "K2Zr(BO3)2", "space_group": "R-3m", "property": "lattice thermal conductivity", "of": {"temperature_K": 600}, "method": {"name": "the phonons' Boltzmann equation with three-phonon, four-phonon and isotope scattering, and wave-like tunnelling between branches, on forces from r²SCAN", "program": "The DFT code, phono3py 4.13 and FourPhonon 1.3, with our own scripts for the force constants", "known_error": "In our test of r²SCAN near 300 K on 7 crystals with such strongly damped phonons, it was typically a factor of 1.4 from the measured value, and mostly too low."}, "notes": ["The conductivity is a mean over directions, for the perfect lattice as it is at 0 K, whether or not that survives to this temperature.", "The force constants were fitted to the forces in 92 randomly displaced supercells, with Born charges found by perturbation theory with r²SCAN.", "The strongest bonds set the cubic forces' share, which says little of a loosely held atom.", "The carriers' medians are weighted by the heat that each mode carries, and that of the free path needn't be the product of the other two. These medians follow whichever modes still carry the heat, so more scattering can raise them.", "The carriers' speed along a direction is only its part that way, and the figures that name no direction are of the mean.", "Branches are counted from the lowest at each wavevector.", "The phonons' mesh has 729 wavevectors, and a listed mode's share of the heat is that of all its equivalent wavevectors together. The modes nearest Γ also stand for the longer waves that the mesh misses, so their shares, and those of the lowest frequencies, depend on the mesh. The four-phonon rates are sampled at random, so the lifetime and share of a mode that is scattered mostly that way can be far off.", "Tunnelling between branches is in the conductivity, and is left out of the shares of the heat and of the medians.", "Wavevectors q are in the reciprocal axes of the conventional cell.", "The remaining notes are on the crystal's structure and ground state.", "The gap in r²SCAN is typically 20 to 30% too narrow, by our tests."], "caution": "Some of these results are doubtful; see the notes after them.", "values": {"conductivity_W_per_m_K": 2.0, "conductivity_by_axis_W_per_m_K": {"a": 2.5, "b": 2.5, "c": 1.1}, "isotopically_pure_conductivity_W_per_m_K": 2.0, "conductivity_in_100_nm_grains_W_per_m_K": 1.9, "conductivity_by_axis_within_one_100_nm_grain_W_per_m_K": {"a": 2.4, "b": 2.4, "c": 1.0}, "frequency_below_which_heat_is_carried_in_100_nm_grains_cm-1": {"50%": 84, "90%": 273}, "percent_of_heat_by_the_lowest_three_branches_in_100_nm_grains": 58, "lattice_thermal_diffusivity_mm2_per_s": 0.73, "isochoric_heat_capacity_MJ_per_m3_K": 2.79, "heat_carriers": {"median_free_path_nm": 3.9, "median_speed_km_per_s": 3.1, "median_lifetime_ps": 1.3, "percent_of_heat_capacity_that_carries_half_the_heat": 1.7}, "heat_carriers_along_the_best_direction": {"median_speed_km_per_s": 2.4, "median_lifetime_ps": 1.1, "percent_of_heat_capacity_that_carries_half_the_heat": 1.2}, "heat_carriers_along_the_worst_direction": {"median_speed_km_per_s": 2.2, "median_lifetime_ps": 1.9, "percent_of_heat_capacity_that_carries_half_the_heat": 0.53}, "frequency_below_which_heat_is_carried_cm-1": {"50%": 78, "90%": 265}, "percent_of_heat_by_frequency_cm-1": {"0 to 50": 22, "50 to 100": 38, "100 to 150": 14, "150 to 200": 9, "200 to 250": 5, "250 to 300": 4, "300 to 350": 2, "350 to 400": 1, "over 400": 4}, "percent_of_heat_by_branch": {"1": 22, "2": 21, "3": 18, "4": 4, "5": 4, "6": 4, "7 to 33": 27}, "modes_that_carry_the_most_heat": [{"branch": 3, "at": "q = (1/9, 0, 0)", "equivalent_wavevectors": 6, "frequency_cm-1": 67, "speed_km_per_s": 7.6, "lifetime_ps": 3.1, "percent_of_heat": 5.7}, {"branch": 2, "at": "q = (1/9, 0, 0)", "equivalent_wavevectors": 6, "frequency_cm-1": 40, "speed_km_per_s": 4.6, "lifetime_ps": 6.9, "percent_of_heat": 4.7}, {"branch": 3, "at": "q = (1/9, 0, 1/3)", "equivalent_wavevectors": 6, "frequency_cm-1": 69, "speed_km_per_s": 7.6, "lifetime_ps": 2.2, "percent_of_heat": 3.3}, {"branch": 1, "at": "q = (1/9, 0, 0)", "equivalent_wavevectors": 6, "frequency_cm-1": 18, "speed_km_per_s": 2.2, "lifetime_ps": 14, "percent_of_heat": 2.2}, {"branch": 3, "at": "q = (0, 1/9, 1/3)", "equivalent_wavevectors": 6, "frequency_cm-1": 68, "speed_km_per_s": 6.9, "lifetime_ps": 1.8, "percent_of_heat": 2.2}, {"branch": 3, "at": "q = (0, 0, 1/3)", "equivalent_wavevectors": 2, "frequency_cm-1": 27, "speed_km_per_s": 4.3, "lifetime_ps": 12, "percent_of_heat": 1.9}, {"branch": 2, "at": "q = (1/9, 1/9, 1/3)", "equivalent_wavevectors": 12, "frequency_cm-1": 69, "speed_km_per_s": 4.1, "lifetime_ps": 2.5, "percent_of_heat": 1.8}, {"branch": 1, "at": "q = (0, 1/9, 1/3)", "equivalent_wavevectors": 6, "frequency_cm-1": 30, "speed_km_per_s": 3.2, "lifetime_ps": 6.3, "percent_of_heat": 1.7}], "heat_capacity_weighted_anharmonic_linewidth_percent_of_frequency": 6.7, "that_linewidth_without_four_phonon_scattering_percent": 4.3, "cubic_forces_at_classical_thermal_displacements_percent_of_harmonic": 21, "four_phonon_percent_of_heat_carrying_phonons_scattering": 39, "tunnelling_percent_of_conductivity": 29}, "structure": {"cell": {"a": 5.297, "c": 17.456}, "sites": [["K", "6c", 0, 0, 0.21], ["Zr", "3a", 0, 0, 0], ["B", "6c", 0, 0, 0.404], ["O", "18h", 0.15, 0.85, 0.5955]], "relaxed_in": "r²SCAN", "starting_structure": "a measured one from the Crystallography Open Database"}, "ground_state": {"method": "r²SCAN", "program": "dft", "energy_above_hull_meV_per_atom": 0, "magnetic_order": "none"}, "notes_on_the_results": {"notes": ["The conductivity would be 58% higher without four-phonon scattering, and unchanged in the relaxation-time approximation.", "Our own correction for the longest sound waves, which phono3py's mesh samples poorly, gives 8% of the conductivity.", "The grains' walls are taken to scatter every phonon. The conductivity in grains includes 0.59 W/(m K) of tunnelling, which was calculated again with the walls' scattering added to the modes' widths. The values by axis within one grain include tunnelling.", "Tunnelling isn't calculated again for the mean values without four-phonon scattering and with one isotope of each element, but is held at 0.59 W/(m K).", "By the fitted force constants, the lowest optical mode at Γ is 79 cm⁻¹, with 77% of its kinetic energy on O and 16% on K; and the lowest mode of the waves that double the cell, at q = (0, 0, 3/2), is 54 cm⁻¹, moving the atoms mostly perpendicular to c, with 42% of its kinetic energy on Zr, 36% on O and 14% on K. A mode can be low because its atoms are heavy, so these shares needn't show which atom is held most loosely.", "At 600 K its phonons are strongly damped. Heat then also shifts their frequencies, which is left out, and can change the value by a third or more.", "A separate calculation of its harmonic spectrum, by frozen waves, found no imaginary mode at its own wavevectors."]}, "run_times": {"this_property": ["Drawing of randomly displaced supercells: 2 s on 4 vCPUs (Intel Xeon).", "r²SCAN single point, 84 runs: from 9 s (33 atoms, 2×2×2 k-mesh) to 19 s (55 atoms, 6 k-points) on 4 vCPUs (AMD EPYC), summing to 20 min.", "r²SCAN single point, 12 runs (55 atoms): from 6 s to 10 s (both of those: 2×2×2 k-mesh) on 16 vCPUs (AMD EPYC), summing to 99 s.", "r²SCAN DFPT permittivity and Born charges with their ground state (11 atoms, 108 k-points, further k-points of its own for the field's response): 9 s on 16 vCPUs (AMD EPYC).", "phono3py and FourPhonon, phonon Boltzmann transport with three-phonon scattering and randomly sampled four-phonon processes, after a fit of force constants to given forces (11 atoms, 729 three-phonon q-points): 3.0 min on 16 vCPUs (AMD EPYC).", "Together these used 2.6 vCPU-hours."]}}